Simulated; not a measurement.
{"formula": "Sr3Al3Ge2SbO14", "space_group": "P321", "property": "Seebeck coefficient against doping and temperature", "of": {"carriers": "holes"}, "method": {"name": "Boltzmann equation at a constant relaxation time, on r²SCAN's bands with spin–orbit coupling", "program": "The DFT code and BoltzTraP2 26.3.1"}, "notes": ["BoltzTraP2 interpolated the bands from 42 k-points that symmetry leaves distinct, and misses further points near the edges by about 4 meV.", "Each mass is that of one parabolic band with as many holes and the same conductivity or Seebeck coefficient.", "The values without an axis are for grains of all orientations side by side.", "While one sign of carrier conducts, the coefficient depends on how the relaxation time changes with energy, and not on its length. The second set of values has scattering in proportion to the density of states, which in doped crystals missed measurements by more, nearly always falling short, and sometimes had the wrong sign.", "Doping only moves the Fermi level in the static crystal's bands, which is crude at 10²¹ per cm³. Phonon drag and polarons are left out, and whether the crystal can be so doped or so heated isn't calculated.", "The remaining notes are on the crystal's structure and ground state.", "The gap in r²SCAN is typically 20 to 30% too narrow, by our tests."], "caution": "Some of these results are doubtful; see the notes after them.", "values": {"net_doping_per_cm3": [1e+18, 1e+19, 1e+20, 1e+21], "seebeck_coefficient_microvolt_per_K": {"300 K": [745, 547, 350, 163], "600 K": [814, 616, 417, 221], "900 K": [843, 645, 446, 248]}, "seebeck_coefficient_with_scattering_by_density_of_states_microvolt_per_K": {"300 K": [663, 466, 273, 117], "600 K": [786, 588, 391, 206], "900 K": [830, 632, 434, 239]}, "seebeck_coefficient_by_axis_microvolt_per_K": {"a": {"300 K": [728, 530, 333, 146], "600 K": [794, 596, 398, 201], "900 K": [829, 631, 432, 235]}, "c": {"300 K": [755, 557, 360, 172], "600 K": [823, 625, 426, 230], "900 K": [849, 650, 452, 253]}}, "conductivity_over_relaxation_time_1e18_per_ohm_m_s": {"300 K": [0.0047, 0.047, 0.46, 4.0], "600 K": [0.0033, 0.033, 0.32, 3.0], "900 K": [0.0026, 0.026, 0.26, 2.5]}, "conductivity_over_relaxation_time_by_axis_1e18_per_ohm_m_s": {"a": {"300 K": [0.0026, 0.026, 0.25, 2.1], "600 K": [0.0016, 0.016, 0.15, 1.4], "900 K": [0.0012, 0.012, 0.12, 1.1]}, "c": {"300 K": [0.0089, 0.089, 0.88, 8.0], "600 K": [0.0067, 0.067, 0.67, 6.3], "900 K": [0.0056, 0.056, 0.56, 5.4]}}, "fermi_level_below_the_valence_band_top_eV": {"300 K": [-0.16, -0.1, -0.04, 0.03], "600 K": [-0.38, -0.26, -0.14, -0.02], "900 K": [-0.62, -0.44, -0.26, -0.07]}, "conductivity_mass_in_electron_masses": {"300 K": [6.0, 6.0, 6.1, 7.0], "600 K": [8.6, 8.6, 8.7, 9.3], "900 K": [11, 11, 11, 11]}, "seebeck_mass_in_electron_masses": {"300 K": [7.0, 7.0, 7.1, 6.9], "600 K": [6.0, 6.0, 6.0, 5.7], "900 K": [5.0, 5.0, 5.0, 4.8]}, "highest_power_factor_over_relaxation_time_1e10_W_per_m_K2_s": {"300 K": 11, "600 K": 15, "900 K": 15}, "doping_at_that_power_factor_per_cm3": {"300 K": 9e+20, "600 K": 1e+21, "900 K": 1e+21}, "seebeck_coefficient_at_that_power_factor_microvolt_per_K": {"300 K": 175, "600 K": 221, "900 K": 248}, "gap_of_these_bands_eV": 4.35}, "structure": {"cell": {"a": 8.311, "c": 5.051}, "sites": [["Sr", "3e", 0.4259, 0, 0], ["Al", "3f", 0.7512, 0, 0.5], ["Ge", "2d", "1/3", "2/3", 0.4771], ["Sb", "1a", 0, 0, 0], ["O", "2d", "1/3", "2/3", 0.8167], ["O", "6g", 0.0968, 0.2195, 0.7633], ["O", "6g", 0.1586, 0.6998, 0.334]], "relaxed_in": "r²SCAN", "starting_structure": "a calculated one from the Materials Cloud three-dimensional crystals database, as copied in the data set Massive Atomic Diversity"}, "ground_state": {"method": "r²SCAN", "program": "dft", "energy_above_hull_meV_per_atom": 0, "magnetic_order": "none"}, "notes_on_the_results": {"notes": ["The holes are so heavy that they may hop rather than move in bands, which the calculation assumes.", "The bands have a gap of 4.35 eV, against a gap of 4.36 eV without spin–orbit coupling.", "Within 0.3 eV of their top, the valence bands have maxima at a point near k = (0, 0, 0.33) (2 valleys), at M (one valley, 0.07 eV lower), at A (one valley, with one spin, 0.07 eV lower), at A (one valley, with one spin, 0.09 eV lower) and further off at other points. Here k is in the reciprocal axes of the conventional cell. Valleys with a barrier of under 15 meV between them count as one. Where the coupling parts the spins, a valley that is named for a point may lie beside it.", "The highest power factor is sought among the dopings of 10¹⁷ to 10²¹ per cm³ that give the coefficient the carriers' own sign, and leave the Fermi level within 0.5 eV of the gap. At 600 and 900 K it is still rising at one of those limits."], "on_the_method": {"known_error": "In our only tests with gaps over 1 eV in r²SCAN, on three oxides and TiCoSb, whose gaps reach 2.2 eV, it fell short of all 14 measured coefficients, typically by a third."}}, "run_times": {"this_property": ["r²SCAN+SOC single point with band energies, 3 runs (23 atoms, 36 k-points): from 20 s (bands at 3 k-points) to 68 s (bands at 52 k-points) on 16 vCPUs (AMD EPYC), summing to 2.2 min.", "BoltzTraP2, band interpolation and Boltzmann transport (23 atoms, 32 bands, 42 irreducible k-points): 8 s on 4 vCPUs (AMD EPYC).", "BoltzTraP2, band interpolation and search for valleys (23 atoms, 32 bands, 42 irreducible k-points): 3 s on 4 vCPUs (AMD EPYC).", "Together these used 36 vCPU-minutes."]}}